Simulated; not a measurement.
{"formula": "CaY3In2", "space_group": "Pmma", "property": "surface energy and work function", "of": {"face": "(2 1 1)", "termination": "YIn, with CaY at 0.46 Å beneath it as cut"}, "method": {"name": "r²SCAN on a slab", "program": "dft", "known_error": "In our r²SCAN tests on four faces of Fe and Ni, work functions were 0.25 to 1.0 eV too low, and Fe's mean surface energy matched measurement; other magnets' are untested."}, "notes": ["The slab was started in the crystal's magnetic order, and no other was tried at the face.", "The surface stress is rough: in our test on one face of a metal, it went from 0.8 to 1.9 N/m with the mesh and the thickness.", "The moments are sizes, for each element's outermost atoms, however deep those lie. Each is within a sphere whose radius is about 0.4 of its atom's shortest bond, so a change in that bond at the face changes the value by that alone.", "The cut breaks 14.4 Y–In (3.10 to 3.55 Å), 6.4 Y–Y (3.41 to 3.56 Å), 4.8 Ca–In (3.56 to 3.59 Å), 4.8 Ca–Y (3.55 Å) and 1.6 Ca–Ca (3.41 Å) bonds per nm², for the two new faces together.", "The slab is bare and stoichiometric. A learned potential (PET-OMat) chose its cut and starting positions, from which r²SCAN relaxed it. A reconstruction may have been missed, and no other thickness was tried.", "The remaining notes are on the crystal's structure and ground state.", "r²SCAN can give a metal moments that are too large, or that the real one lacks, and can choose the wrong order."], "values": {"surface_energy_J_per_m2": 0.99, "work_function_eV": 3.37, "tensile_surface_stress_averaged_over_directions_N_per_m": 0.7, "outer_atoms_move_out_from_slab_middle_A": {"In": {"least": -0.2, "greatest": -0.07}, "Y": {"least": -0.51, "greatest": -0.33}}, "moment_within_spheres_of_topmost_atoms_μB": {"Y": 0.21}, "their_moment_within_spheres_in_the_crystal_μB": {"Y": 0.1}}, "structure": {"cell": {"a": 6.824, "b": 5.386, "c": 9.388}, "sites": [["Ca", "2a", 0, 0, 0], ["Y", "2d", 0, 0.5, 0.5], ["Y", "2e", 0.25, 0, 0.3315], ["Y", "2f", 0.25, 0.5, 0.8324], ["In", "2e", 0.25, 0, 0.663], ["In", "2f", 0.25, 0.5, 0.1681]], "relaxed_in": "r²SCAN", "starting_structure": "a calculated one from the Alexandria database", "slab": {"atoms": 96, "thickness_A": 11.0, "surface_cell": {"a": 12.75, "b": 19.98, "gamma": 100.5}}}, "ground_state": {"method": "r²SCAN", "program": "dft", "energy_above_hull_meV_per_atom": 0, "magnetic_order": "antiferromagnetic"}, "run_times": {"this_property": ["The learned potential PET-OMat, first guess at the structure, which DFT may not use (24 atoms): 7 s on 4 vCPUs (AMD EPYC).", "The learned potential PET-OMat, screening and relaxations of candidate slabs, 3 runs (at most 96 atoms): from 43 s (1 face) to 4.1 min (14 faces) on 16 vCPUs (Intel Xeon), summing to 5.9 min.", "r²SCAN relaxation in a fixed cell, 8 runs (spin-polarised, cell with vacuum): from 90 s (24 atoms, 42 k-points, 5 steps) to 38 min (96 atoms, 6 k-points, 13 steps) on 16 vCPUs, summing to 74 min.", "r²SCAN single point, 8 runs (spin-polarised): from 81 s (24 atoms, 330 k-points) to 28 min (96 atoms, 15 k-points, cell with vacuum) on 16 vCPUs, summing to 70 min.", "Together these used 40 vCPU-hours.", "These runs were for 5 cuts of its faces together."]}}